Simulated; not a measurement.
{"formula": "Zr2CoAu", "space_group": "P4/mmm", "property": "Mössbauer parameters", "of": {"nucleus": "197Au"}, "method": {"name": "r²SCAN", "program": "dft", "known_error": "Those of linear gold(I) were 11 to 38% too small, and those of square-planar gold(III) up to 1.9 mm/s off, most of all where the measured one is near zero. These runs use the DFT code's usual PAW data, as the ground state did."}, "notes": ["The hyperfine field rests on the calculated magnetic order, leaves out its orbital and dipolar parts, which can be as large, and isn't given as a value. It has hardly been tested at this nucleus, and may be several times off.", "Spin–orbit coupling is left out, which can move the gradients at and beside Au. In our tests it moved some heavy elements' by next to nothing, and Bi's in Bi₂Se₃ by over half.", "The gradients are those of the magnetic state, whose order, uneven filling of the orbitals or slight distortion can give a site a gradient or an asymmetry that the structure's symmetry forbids.", "The line was fitted to shifts from −1.47 to +2.45 mm/s, so one outside that range may be further off.", "The remaining notes are on the crystal's structure and ground state.", "r²SCAN puts the magnetic metals Cr, Fe and Co too low in energy beside many of their compounds, so one that has been made can seem unstable, most of all where that element is among its competing phases.", "r²SCAN can give a metal moments that are too large, or that the real one lacks, and can choose the wrong order."], "values": {"sites": {"Au": {"isomer_shift_mm_per_s": null, "quadrupole_splitting_mm_per_s": -1.37, "Vzz_1e21_V_per_m2": -12.9, "asymmetry": 0, "Vzz_axis": "along c", "contact_hyperfine_field_T": null}}}, "structure": {"cell": {"a": 3.233, "c": 6.993}, "sites": [["Zr", "2g", 0, 0, 0.2283], ["Co", "1c", 0.5, 0.5, 0], ["Au", "1d", 0.5, 0.5, 0.5]], "relaxed_in": "r²SCAN", "starting_structure": "a calculated one from the Alexandria database"}, "ground_state": {"method": "r²SCAN", "program": "dft", "energy_above_hull_meV_per_atom": 57, "magnetic_order": "antiferromagnetic"}, "notes_on_the_results": {"notes": ["The parameters are for atoms at rest. Velocities are for the γ ray of 77.3 keV. The splitting has the sign of eQVzz, for the ground level's tabulated quadrupole moment Q of +547 mb (Stone, IAEA, INDC(NDS)-0833, 2021).", "At Au the isomer shift comes out as +5.35 mm/s.", "At Au the calculation gives a contact hyperfine field of zero.", "By Löwdin's projections in the DFT code, Au's d orbitals hold 9.56 electrons, and dxy + dx²−y² − (dxz + dyz)/2 − dz² is +0.02, with z along the axis of Vzz. These counts move charge from anions to cations, so they compare only between sites with like neighbours, and to about 0.03 electron. A positive imbalance makes Vzz more positive, but uneven p orbitals, which aren't counted, often outweigh it.", "The isomer shift is against a source in Pt, from the density at the nucleus by a straight line that is fitted to the measured shifts of 12 sites. It misses those by nearly a fifth of their range, so the shift isn't given as a value.", "The remaining notes are on the crystal's structure and ground state.", "The crystal's relaxation began in space group P2/m with 4 atoms in the primitive cell, and ended within 0.03 Å of the higher symmetry of space group P4/mmm."]}, "run_times": {"this_property": ["r²SCAN single point with electric field gradients (8 atoms, 2,592 k-points, spin-polarised): 31 s on 16 vCPUs (AMD EPYC).", "r²SCAN single point with electric field gradients on a coarser k-mesh as a check (8 atoms, 1,200 k-points, spin-polarised): 2.5 min on 4 vCPUs (Intel Xeon).", "r²SCAN single point (8 atoms, 1,452 k-points, spin-polarised): 34 s on 16 vCPUs (Intel Xeon).", "Together these used 27 vCPU-minutes."]}}